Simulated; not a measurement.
{"formula": "RbW3Cl9", "space_group": "P-3", "property": "relaxed structure and formation energy", "method": {"name": "r²SCAN+U (U = 3 eV on W)", "program": "dft", "known_error": "On oxides and halides with a U in our tests, it missed measured formation enthalpies by 0.03 eV per atom and volumes by 1% on average. Its competing phases and elements may have used one too. Put on one zero, their energies agreed within 0.13 meV per atom in nine of ten, but about one magnetic run in fifty ended in another state."}, "notes": ["The values with spin–orbit coupling rest on a further run, with no atom moved and the spins started along c. All the others leave it out.", "The hull is built from a list of measured and predicted phases of these elements, in the same method. Most of those were relaxed by a learned potential and then loosely by DFT, which in a few left the potential's cell as it was.", "The energies of the metals with a U, and of O₂, F₂ and Cl₂, each have a shift that is fitted to measured formation enthalpies.", "A label such as Cl1 counts that element's sites, in the structure's order.", "The formation energy is relative to bcc Rb, W's fitted energy and Cl₂'s fitted energy.", "The formation energy isn't corrected for spin–orbit coupling.", "The gap in r²SCAN+U may be too narrow, but a U on Mo or W can also open a gap in a crystal that is really a metal.", "The magnetic orders were compared without spin–orbit coupling, which is strong on W, and can change which is lowest.", "r²SCAN+U can choose the wrong magnetic order, or give one to a crystal that really has none."], "caution": "Some of these results are doubtful; see the notes after them.", "structure": {"cell": {"a": 9.477, "c": 8.735}, "sites": [["Rb", "2d", "1/3", "2/3", 0.0684], ["W", "6g", 0.0237, 0.2021, 0.6465], ["Cl", "6g", 0.0257, 0.2209, 0.1788], ["Cl", "6g", 0.0458, 0.4206, 0.807], ["Cl", "6g", 0.1685, 0.7524, 0.5004]], "relaxed_in": "r²SCAN+U (U = 3 eV on W)", "before_relaxation": {"source": "a measured one from the Crystallography Open Database", "space_group": "P-3", "cell": {"a": 9.241, "c": 8.52}, "sites": [["Rb", "2d", "1/3", "2/3", 0.071], ["W", "6g", 0.0202, 0.188, 0.6357], ["Cl", "6g", 0.022, 0.2189, 0.1747], ["Cl", "6g", 0.0384, 0.4164, 0.8007], ["Cl", "6g", 0.1745, 0.7535, 0.5068]]}}, "values": {"formation_energy_eV_per_atom": -1.093, "energy_above_hull_meV_per_atom": 142, "band_gap_eV": 2.12, "gap_is_direct": false, "least_direct_gap_eV": 2.14, "density_g_per_cm3": 4.67, "volume_Å3_per_atom": 26.13, "magnetic_order": "ferrimagnetic", "kind_of_order_is_decided_in_this_method": true, "net_moment_μB_per_formula_unit": 0.0, "band_gap_with_spin_orbit_eV": 1.92, "dimensions_of_bonding": 3, "is_polar": false, "nearest_neighbours_Å": {"W–Cl": 2.42, "Rb–Cl": 3.42}, "neighbours": {"Rb": "9 Cl (3 at 3.42, 3 at 3.44 and 3 at 3.87 Å) [3 more Cl at 4.31 Å]", "W": "5 Cl (1 at 2.42 and 4 at 2.44 Å) and 4 W at 3.14 Å [WCl₅ square pyramid]", "Cl1": "2 W at 2.44 Å (80° apart) and 1 Rb at 3.87 Å", "Cl2": "1 W at 2.42 Å and 2 Rb at 3.42 and 3.44 Å", "Cl3": "2 W at 2.44 Å (80° apart)"}, "lowest_mixture_of_other_formulas": [{"formula": "WCl3", "space_group": "R-3", "share_of_atoms": 0.615, "formation_energy_eV_per_atom": -1.063}, {"formula": "Rb3W2Cl9", "space_group": "R3m", "share_of_atoms": 0.359, "formation_energy_eV_per_atom": -1.617, "structure_is_from": "our own calculations"}, {"formula": "W", "share_of_atoms": 0.026}], "energy_above_that_mixture_meV_per_atom": 142}, "measured": ["Measured at 298 K: a = 9.241 Å and c = 8.520 Å (Tragl et al., Inorganic Chemistry, 2009; COD 4301938). The relaxed volume is 7.8% larger. In the measured cell, the relaxed fractional coordinates put every atom within 0.15 Å of its measured place. One W atom's 4 nearest W in the measured crystal lie at a mean of 2.85 Å, and in the relaxed one the same atoms lie at a mean of 3.14 Å. Either the calculation or the measurement may be at fault, since published coordinates are often much less sure than the cell.", "Measured: volume 24.23 Å³/atom (298 K, diffraction)."], "notes_on_the_results": {"notes": ["DFT reaches this structure both by itself and after a learned potential has taken the relaxation's first steps. No distortion of lower symmetry was looked for, except any that an order of spins or orbitals brings, so the crystal may be unstable against one.", "Its volume ends 8% larger than in the measured structure from which it began, which is beyond the usual error.", "Through its 5 Cl, W shares corners with 4 W (W–Cl–W 80°). That count leaves out Rb.", "Another structure of this formula, one from the Materials Project in space group P-3 too but with its atoms arranged differently, lies 32 meV per atom above the crystal.", "The lowest calculated mixture of competing phases rests on the fitted energy of W, with which that metal's compounds are usually off by 0.1 eV for each of its atoms, and seldom by over 0.3. Alloys and other metal-rich compounds of W are left out in r²SCAN+U, and one of them might lower the mixture.", "Its opposed W moments are equal, as in an antiferromagnet, and it counts as ferrimagnetic only because the cell that was calculated lacks the symmetry that relates their sites in the structure that is given.", "In its magnetic order, a distortion shifts atoms by up to 0.10 Å, which is averaged out in the structure that is given. Before that averaging, W has 5 Cl (2 at 2.42, 2 at 2.44 and 1 at 2.45 Å).", "Occupations of the d shells' natural orbitals, out of 1 for each spin, with U = 3 eV on W: W, majority 0.98, 0.90, 0.81, 0.41, 0.34 and minority 0.32, 0.30, 0.22, 0.15, 0.12.", "The electrons with a U may settle in several states, and this is the lowest that a search found in this cell.", "The band gap is indirect, from L to M. Both edges of the gap belong to the spin of the positive moments. The least direct gap within one spin lies at L.", "A U works against bonds between atoms of Mo or W, and favours moments in their place: in our tests with r²SCAN, it removed the pairs of MoO₂'s measured structure, and took the real La₂Mo₂O₇ from 9 to 67 meV per atom above the hull. Here such atoms have moments and lie near enough to bond, so those moments, the structure and any gap may be false, and the crystal may seem more stable than it is."]}, "run_times": {"relaxation_and_ground_state": ["The learned potential PET-MAD, first guess at the structure, which DFT may not use (26 atoms): 21 s on 4 vCPUs (AMD EPYC).", "r²SCAN+U single point, 6 runs (26 atoms, 18 k-points, spin-polarised): from 16 s to 36 s (both of those: light settings) on 4 vCPUs (AMD EPYC), summing to 3.0 min.", "r²SCAN+U single point, 174 runs: from 9 s (26 atoms, 24 k-points, spin-polarised, light settings) to 2.9 min (26 atoms, 3×3×3 k-mesh, spin-polarised, light settings) on 16 vCPUs, summing to 1.7 h.", "r²SCAN+U search for the lowest filling of the orbitals, 4 runs (26 atoms, 9 k-points, spin-polarised, light settings): 2.7 to 46 min each on 4 vCPUs (AMD EPYC), summing to 88 min.", "r²SCAN+U search for the lowest filling of the orbitals, 4 runs (26 atoms, 8 k-points, spin-polarised, light settings): 28 s to 3.9 min each on 16 vCPUs (AMD EPYC), summing to 5.9 min.", "r²SCAN+U relaxation, 29 runs (spin-polarised): from 16 s (26 atoms, 18 k-points, 2 steps) to 3.1 min (52 atoms, 18 k-points, 8 steps) on 16 vCPUs, summing to 45 min.", "r²SCAN+U single point, 2 runs (26 atoms, light settings): 24 s (18 k-points) and 35 s (36 k-points) on 4 vCPUs (AMD EPYC).", "r²SCAN+U single point, 10 runs (spin-polarised): from 47 s (26 atoms, 18 k-points, light settings) to 9.8 min (26 atoms, 36 k-points, light settings) on 16 vCPUs (AMD EPYC), summing to 23 min.", "r²SCAN+U relaxation (26 atoms, 36 k-points, spin-polarised, 8 steps): 14 min on 16 vCPUs (AMD EPYC).", "r²SCAN+U single point with band energies, 4 runs (26 atoms, spin-polarised): from 34 s (18 k-points, bands at 18 k-points) to 5.5 min (64 k-points, bands at 90 k-points) on 16 vCPUs, summing to 11 min.", "r²SCAN+U+SOC single point with band energies, 2 runs (26 atoms, 18 k-points): 7.9 min (bands at 18 k-points) and 2.5 h (with a search for the band edges over many further k-points) on 16 vCPUs (AMD EPYC).", "Together these used 103 vCPU-hours."]}}